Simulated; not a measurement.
{"formula": "Gd3Mg3HgGa2", "space_group": "P-62m", "property": "Mössbauer parameters", "of": {"nucleus": "155Gd"}, "method": {"name": "r²SCAN", "program": "dft", "known_error": "In our tests its isomer shifts missed 17 measured ones by 0.02 mm/s on average, of a range of 0.7."}, "notes": ["The parameters are for atoms at rest. Velocities are for the γ ray of 86.5 keV. The coupling is eQVzz, for the ground level's tabulated quadrupole moment Q of +1270 mb (Stone, IAEA, INDC(NDS)-0833, 2021).", "The isomer shift is against a source in SmPd₃, from the density at the nucleus by a straight line that is fitted to the measured shifts of 17 sites. Thirteen of those sites are in closely related silicides, and none is in an oxide. In our tests on three metals, Vzz was 0.4 to 1.6 times the measured one.", "Spin–orbit coupling is left out, which can move the gradients at and beside Gd and Hg. In our tests it moved some heavy elements' by next to nothing, and Bi's in Bi₂Se₃ by over half.", "The gradients are those of the magnetic state, whose order, uneven filling of the orbitals or slight distortion can give a site a gradient or an asymmetry that the structure's symmetry forbids.", "Where the asymmetry is near 1, the signs and Vzz's axis say little.", "A range runs over a site's atoms, which the magnetic state makes differ.", "The remaining notes are on the crystal's structure and ground state.", "r²SCAN can choose the wrong magnetic order in a metal."], "caution": "The crystal's structure or ground state is in some doubt; see the notes after the results.", "values": {"sites": {"Gd": {"isomer_shift_mm_per_s": 0.4, "quadrupole_coupling_mm_per_s": {"from": -4.86, "to": -4.66}, "Vzz_1e21_V_per_m2": {"from": -11.0, "to": -10.6}, "asymmetry": 0.88, "Vzz_axis": "at right angles to c"}}}, "structure": {"cell": {"a": 7.384, "c": 4.474}, "sites": [["Gd", "3f", 0.4256, 0, 0], ["Mg", "3g", 0.7531, 0, 0.5], ["Hg", "1a", 0, 0, 0], ["Ga", "2d", "1/3", "2/3", 0.5]], "relaxed_in": "r²SCAN", "starting_structure": "a calculated one from the Open Quantum Materials Database"}, "ground_state": {"method": "r²SCAN", "program": "dft", "energy_above_hull_meV_per_atom": 0, "magnetic_order": "antiferromagnetic"}, "notes_on_the_results": {"notes": ["No hyperfine field is given, since in our tests at Eu and Gd its contact part was 3 to 8 times the whole measured field.", "The remaining notes are on the crystal's structure and ground state.", "In its magnetic order, a distortion shifts atoms by up to 0.01 Å, which is averaged out in the structure that is given."]}, "run_times": {"this_property": ["r²SCAN single point with electric field gradients, 2 runs (18 atoms, spin-polarised): 75 s (210 k-points) and 7.5 min (448 k-points) on 16 vCPUs (Intel Xeon)."]}}